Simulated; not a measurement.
{"formula": "Cs4NaCr3Br12", "space_group": "Im-3m", "property": "magnetic ordering temperature, exchange couplings and magnons", "method": {"name": "r²SCAN linear response, with a classical Monte Carlo", "program": "The DFT code and UppASD 6.0.2"}, "notes": ["The spins are turned slightly, with all the electrons free to relax, and the energy is mapped on E = −Σ J e·e over pairs of unit vectors, so a positive J favours parallel spins.", "The response leaves out the U with which the crystal was relaxed.", "The Curie–Weiss temperature is much rougher than an ordering temperature, and can have the wrong sign where couplings compete.", "A coupling's neighbours are the number of such pairs that an atom of its first site has, on average.", "The remaining notes are on the crystal's structure and ground state.", "r²SCAN+U+rVV10 can choose the wrong magnetic order, or give one to a crystal that really has none."], "caution": "Some of these results are doubtful; see the notes after them.", "structure": {"cell": {"a": 10.689}, "sites": [["Cs", "8c", 0.25, 0.25, 0.25], ["Na", "2a", 0, 0, 0], ["Cr", "6b", 0, 0.5, 0.5], ["Br", "12d", 0.25, 0, 0.5], ["Br", "12e", 0.266, 0, 0]], "relaxed_in": "r²SCAN+U+rVV10 (U = 1 eV on Cr)", "starting_structure": "a calculated one from the Alexandria database"}, "values": {"curie_temperature_K": 350, "mean_field_temperature_K": 504, "curie_weiss_temperature_K": 504, "model_keeps_the_order": true, "magnon_bandwidth_meV": 129, "spin_wave_stiffness_meV_Å2": 431, "exchange_stiffness_pJ_per_m": 3.1, "mean_spins_with_what_they_induce_μB": {"Cr": 3.67}, "chief_couplings": [{"pair": "Cr–Cr", "distance_Å": 5.34, "neighbours": 4, "J_meV": 29.3}, {"pair": "Cr–Cr", "distance_Å": 7.56, "neighbours": 8, "J_meV": 0.26}, {"pair": "Cr–Cr", "distance_Å": 10.69, "neighbours": 4, "J_meV": 2.5}, {"pair": "Cr–Cr", "distance_Å": 10.69, "neighbours": 2, "J_meV": 0.0}]}, "ground_state": {"method": "r²SCAN+U+rVV10", "program": "dft", "energy_above_hull_meV_per_atom": 5, "magnetic_order": "ferromagnetic"}, "notes_on_the_results": {"notes": ["An oxide or a halide without a gap is often a false metal, whose couplings can be far from the real crystal's.", "In this calculation it is a metal.", "All of one atom's couplings add up to: Cr +130 meV. The model fades them out between 12 and 24 Å, and each sum is of the faded ones, though the chief couplings are given whole.", "In the model this order is stable against every small turn, so no spiral, canting or other order lies lower.", "The magnons are from linear spin-wave theory without anisotropy. The higher magnons would be broadened by the electrons' spin flips.", "The response is on a k-mesh of 216 points, with a smearing of 0.1 eV.", "A metal's distant couplings converge slowly. In our test on 142 metals of up to 16 atoms, by the force theorem, a k-mesh 1.5 times as fine, with the couplings faded out by 36 Å, changed the mean-field temperature by a median 1%. It changed those stiffnesses and magnon speeds that we would give as values by a median 3%, and one in ten by over 14%, and it reversed the order's stability against small turns in 9 of the metals.", "The remaining notes are on the crystal's structure and ground state.", "The gap depends on the magnetic order: on the k-points of the final runs in r²SCAN+U+rVV10, an order with opposed spins at +16.0 meV per Cr has a gap of about 0.3 eV, where the given order has none.", "The Cr ions lie on a symmetry axis and, by a rough count from the net moment, may have their d level partly filled, and no run started from a Jahn–Teller distortion that alternates from ion to ion. So r²SCAN+U+rVV10 could have missed a gap that needs such a distortion, or an order of the orbitals or charges.", "The crystal comes out as a metal with its U, which suits insulators: a U favours moments, and an order of charges or orbitals that would open a gap can be missed."]}, "run_times": {"this_property": ["r²SCAN single point (20 atoms, 3×3×3 k-mesh, spin-polarised, light settings): 22 s on 4 vCPUs (Intel Xeon).", "r²SCAN single point with exchange couplings (20 atoms, 6×6×6 k-mesh, spin-polarised): 10 min on 8 vCPUs (Intel Xeon).", "UppASD, classical Heisenberg Monte Carlo temperature scan with the model's ground state and spin waves (3 spins and 444 couplings per cell, supercells of some thousands of spins): 2.2 min on 2 vCPUs (AMD EPYC).", "Together these used 89 vCPU-minutes."]}}